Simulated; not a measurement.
{"formula": "ThB2O5", "space_group": "C2/c", "property": "band gap under pressure", "method": {"name": "r²SCAN, from cells of slightly less and more volume with the shape and atoms relaxed, at 0 K", "program": "dft", "known_error": "In our tests of r²SCAN on nine mostly stiff crystals without moments, the gap's dE/d ln V was on average 1.0 eV from the measured one and its dE/dP 7 meV per GPa, though a soft crystal's error per GPa can be many times that."}, "notes": ["The slopes leave out spin–orbit coupling, which can change them.", "The remaining notes are on the crystal's structure and ground state.", "The gap in r²SCAN is typically 20 to 30% too narrow, by our tests."], "structure": {"cell": {"a": 11.586, "b": 6.956, "c": 10.301, "beta": 101.52}, "sites": [["Th", "8f", 0.1818, 0.2009, 0.3066], ["B", "8f", 0.0254, 0.2542, 0.5], ["B", "8f", 0.1341, 0.3031, 0.8581], ["O", "8f", 0.024, 0.1949, 0.1253], ["O", "8f", 0.0361, 0.325, 0.9108], ["O", "8f", 0.1459, 0.2529, 0.5309], ["O", "8f", 0.1827, 0.4615, 0.8108], ["O", "8f", 0.1858, 0.1316, 0.8405]], "relaxed_in": "r²SCAN", "starting_structure": "a calculated one from the Materials Project"}, "values": {"gap_slope_with_pressure_meV_per_GPa": 33.9, "gap_slope_with_log_volume_eV": -2.16, "least_direct_gap_slope_with_log_volume_eV": -2.43, "hydrostatic_bulk_modulus_GPa": 63.9}, "ground_state": {"method": "r²SCAN", "program": "dft", "energy_above_hull_meV_per_atom": 8, "band_gap_eV": 5.5, "band_gap_with_spin_orbit_eV": 5.42, "magnetic_order": "none"}, "notes_on_the_results": {"notes": ["With 2% less and more volume (steps of 0.02 in ln V), and the shape and atoms relaxed, the pressure changes by +1.30 and −1.25 GPa, which is a bulk modulus of 63.9 GPa. Each 1% of volume changes a by −0.10%, b by 0.27% and c by 0.83%, and the angles too.", "The r²SCAN gap changes by +41 meV when squeezed and by −45 meV when stretched, so dE/d ln V is −2.16 eV and dE/dP is 33.9 meV per GPa.", "The least direct gap changes by +45 meV when squeezed and by −53 meV when stretched, so its dE/d ln V is −2.43 eV and its dE/dP is 38.0 meV per GPa."]}, "run_times": {"this_property": ["r²SCAN relaxation in a fixed cell, 7 runs (32 atoms, 108 k-points): from 21 s (3 steps) to 41 s (6 steps) on 16 vCPUs (AMD EPYC), summing to 3.8 min.", "r²SCAN single point with band energies, 3 runs (32 atoms, bands at 56 k-points): from 14 s to 16 s (both of those: 30 k-points) on 16 vCPUs (AMD EPYC), summing to 44 s.", "Together these used 72 vCPU-minutes."]}}